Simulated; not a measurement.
{"formula": "Tl5AmS4", "space_group": "C2/m", "property": "electric field gradients and quadrupole couplings", "method": {"name": "r²SCAN+rVV10", "program": "dft", "known_error": "In our tests on 74 crystals, none a known magnet or with a U, 83 quadrupole couplings lay typically 10% from the measured ones, but small ones can be far off, and in four salts with nearly degenerate d orbitals Fe's Mössbauer splittings were mostly 1.6 to 3 times too large."}, "notes": ["The gradients are for atoms at rest. Vzz is the tensor's principal value of largest size. A coupling is the size of eQVzz/h, for the isotope's tabulated quadrupole moment Q (Stone, IAEA, INDC(NDS)-0833, 2021). A site's number counts its element's sites in the structure's order.", "Spin–orbit coupling is left out, which can move the gradients at and beside Tl and Am. In our tests it moved some heavy elements' by next to nothing, and Bi's in Bi₂Se₃ by over half.", "We haven't compared a gradient at Tl1, Tl2 and Tl3 with measurement, so the known error doesn't cover it.", "The gradients are those of the magnetic state, whose order, uneven filling of the orbitals or slight distortion can give a site a gradient or an asymmetry that the structure's symmetry forbids. Where it makes a site's atoms differ, the largest is given. An NQR line leaves out the hyperfine field of that order, which would split it.", "The remaining notes are on the crystal's structure and ground state.", "Nearly all the compounds of Am from which the hull is built are copies of like elements' compounds, so a missing competing phase is likelier than usual.", "A partly filled 5f shell has several states in r²SCAN, and a calculation can end in one that is up to 0.1 eV per atom above the lowest, with another gap and another ranking of the magnetic orders. In our tests against measurement, r²SCAN bound trivalent americium too weakly, by about 0.8 eV for each Am atom, and tetravalent by 0.4. So it can make americium divalent where it really isn't.", "The ground state's moments on americium are the spins alone, without the orbital moments that spin–orbit coupling brings. In trivalent americium, the usual kind, the orbital moment cancels the spin, so americium may really have no moment.", "r²SCAN puts the filled 5f levels of americium too high and the empty ones too low, which can close a gap, and then makes its magnetic order unreliable.", "r²SCAN+rVV10 can give a metal moments that are too large, or that the real one lacks, and can choose the wrong order."], "caution": "Some of these results are doubtful; see the notes after them.", "structure": {"cell": {"a": 18.131, "b": 4.154, "c": 8.218, "beta": 112.41}, "sites": [["Tl", "2a", 0, 0, 0], ["Tl", "4i", 0.3036, 0, 0.1914], ["Tl", "4i", 0.3446, 0, 0.7104], ["Am", "2c", 0, 0, 0.5], ["S", "4i", 0.1612, 0, 0.5355], ["S", "4i", 0.4677, 0, 0.2568]], "relaxed_in": "r²SCAN+rVV10", "starting_structure": "a guess, made by putting other elements into another crystal's structure, with its cell estimated from like compounds, by learned potentials and a fit to DFT's volumes"}, "values": {"sites": {"Tl1": {"Vzz_1e21_V_per_m2": 18.4, "asymmetry": 0.26}, "Tl2": {"Vzz_1e21_V_per_m2": -16.2, "asymmetry": 0.19}, "Tl3": {"Vzz_1e21_V_per_m2": -10.4, "asymmetry": 0.98}, "Am": {"Vzz_1e21_V_per_m2": null}, "S1": {"Vzz_1e21_V_per_m2": -5.51, "asymmetry": 0.1, "Vzz_axis": "towards a neighbouring Am", "isotope": "33S", "quadrupole_coupling_size_MHz": 9.25, "highest_NQR_line_MHz": 4.63}, "S2": {"Vzz_1e21_V_per_m2": 3.44, "asymmetry": 0.28, "Vzz_axis": "towards a neighbouring Tl", "isotope": "33S", "quadrupole_coupling_size_MHz": 5.78, "highest_NQR_line_MHz": 2.93}}}, "ground_state": {"method": "r²SCAN+rVV10", "program": "dft", "energy_above_hull_meV_per_atom": 24, "magnetic_order": "ferromagnetic", "kind_of_order_is_decided_in_this_method": false}, "notes_on_the_results": {"notes": ["In 10²¹ V/m², Vzz comes out as +14.8 (asymmetry 0.29) at Am. That isn't given as a value, since the f shell may be partly filled, and this calculation can't be relied on for which of its orbitals are filled.", "By Löwdin's projections, S1's p orbital along the axis of Vzz holds 1.62 electrons, and the two across it 1.49 each on average; S2's p orbital along the axis of Vzz holds 1.48 electrons, and the two across it 1.55 each on average. These counts move charge from anions to cations, so they compare only between sites with like neighbours, and to about 0.03 electron. In our tests an imbalance of under 0.2 electron followed the gradient poorly.", "At Tl1, Tl2 and Tl3, a coarser mesh of k-points may change the gradient by up to a quarter, or by 0.04 × 10²¹ V/m² where it is small.", "Where the asymmetry is near 1, Vzz's sign and axis say little.", "The remaining notes are on the crystal's structure and ground state.", "The magnetic order is undecided, since the lowest states are too close to rank with confidence.", "The ground state's bands, in r²SCAN+rVV10, touch or overlap only slightly, and that functional can close a real gap.", "Spin–orbit coupling takes the ground state's density of states at the Fermi level from 0.20 to 0.45 per eV per atom."]}, "run_times": {"this_property": ["r²SCAN+rVV10 single point with electric field gradients, 2 runs (10 atoms, spin-polarised): 4.0 min (756 k-points) and 7.3 min (1,440 k-points) on 16 vCPUs (Intel Xeon).", "r²SCAN+rVV10 single point (10 atoms, 392 k-points, spin-polarised): 2.0 min on 16 vCPUs (Intel Xeon).", "Together these used 3.5 vCPU-hours."]}}